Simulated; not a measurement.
{"fragment": "Ta((CH3)3CN)(HN(CH3)2)(N(CH3)2)(NH2)", "formula": "TaC8H24N4", "face": "ε-TaN(10-11)", "about": "Part of a network of reactions for the thermal atomic layer deposition of TaN on itself. The slab was cut from the crystal at rev-vdW-DF2's lattice (a = 5.210, c = 2.913 Å), and is 9.2 Å thick, with its lowest 58% of atoms held and N outermost. In rev-vdW-DF2 it had the lowest surface energy of 12 endings with the film's own formula, of 4 low-index faces that aren't polar, each in its smallest cell. In rev-vdW-DF2's tests of this slab with Cl, CO and an adatom, a finer k-mesh than the energies' moved an energy of adsorption by up to 0.02 eV (0.7%), a wider cell (where the site was the same) by 0.006 eV (0.3%), and more held layers by 0.03 eV (1.1%), where the percentages are of those energies' mean size. Vibrations are taken on a rigid slab, so by the reduced mass the stretch of a bond to one of its N, other than H's, can be a quarter or more too low. The film is taken to be this form of the crystal, though it may grow in another, or be amorphous.", "method": "Plane-wave PAW DFT. rev-vdW-DF2 made the structures and vibrations, from starts that learned potentials proposed, and r²SCAN+rVV10, optB88-vdW and RPBE are single points on those structures. optB88-vdW is close kin to rev-vdW-DF2, so their agreement shows little, and RPBE has no dispersion, so it binds large fragments too weakly. A star marks what is adsorbed. Each fragment is alone in its cell on a clean face, where a film that grows is crowded and rough. Energies are electronic, with no zero-point energy unless they say so. The slab is Ta84N84, with its lowest 98 atoms held, in a cell of 1.96 nm² by 27.5 Å, with a dipole correction. Its k-mesh is 2×2 shifted for structures and 2×2 shifted for energies, which are extrapolated from a Gaussian smearing of 0.2 eV. Each energy had a search for lower electronic states. rev-vdW-DF2's also tested for a magnet, and the other methods have spin only where it found one. Free molecules and solids were relaxed in rev-vdW-DF2 too, in cells and meshes of their own, and each method has one cutoff for them and the slab. Atoms count as bonded within 1.22 times the sum of their covalent radii plus 0.1 Å, and hollows of different stacking aren't told apart. Wavenumbers are with the slab held still, so by the reduced mass the stretch of a bond to one of its atoms is too low, by up to about half where that atom is much the lighter.", "search": "The learned potential PET-MAD relaxed 112 starts, which were made by docking it at random sites. It then tried 96 changes to the lowest. Another learned potential relaxed 144 more starts. DFT relaxed 4 of the proposed structures.", "known_errors": ["Against 9 binding energies of H, O and small molecules on Ru, Rh and Ir, derived from measurements, the mean absolute error was 0.33 eV (29% of the mean size) in rev-vdW-DF2, 0.49 (43%) in r²SCAN+rVV10, 0.33 (29%) in optB88-vdW and 0.29 (25%) in RPBE. In rev-vdW-DF2, all of them were too strong. RPBE's error is mostly that of NH₃ and two alkanes, which it binds too weakly or not at all. In rev-vdW-DF2, 7 differences between them of over 0.2 eV (0.61 on average) were 25% off, and 100% had the right sign. So rev-vdW-DF2 missed our pass mark (0.2 eV and 25%, with differences under 50% off and 85% right in sign). Trends between faces are barely tested. No measured case had a halogen, a precursor or a large ligand, or was on Mo or a compound.", "In all 26 whole reactions that were checked against tabulated enthalpies (of metal halides, carbonyls and RuO₄), all four methods put the way from the gaseous precursor to the film too far uphill, by a mean 1.6 to 1.9 eV a molecule (47% to 57% of the mean size). Their spread doesn't show this error, and how it's shared among the steps is unknown.", "A random 75 early fragments were searched again, about three times as hard and from another seed. In rev-vdW-DF2 that found a state over 0.1 eV lower (3% of a mean formation energy) in 6 of them, by at most 0.8 eV. The larger ones among them had had about 50 to 65 starts on PET-MAD, where later ones have 112."], "first_starts_that_became_something_else_on_PET-MAD": {"Ta((CH3)3CN)(N(CH3)2)(NH2)* + HN(CH3)2*": 7, "Ta((CH3)3CN)(HN(CH3)2)(N(CH3)2)* + NH2*": 5, "Ta((CH3)3CN)(HN(CH3)2)(NH2)* + N(CH3)2*": 1}, "formation_energy_eV": {"reaction": "Ta(solid) + 8 CH4(g) + 4 NH3(g) → Ta((CH3)3CN)(HN(CH3)2)(N(CH3)2)(NH2)* + 10 H2(g)", "rev-vdW-DF2": 1.08, "r²SCAN+rVV10": 1.36, "optB88-vdW": 0.56, "RPBE": 5.9, "range": "5.34 eV, 240% of their mean size (0.80 eV without RPBE)", "signs": "agree"}, "in_rev-vdW-DF2": {"bonded": "Ta to 1 N and 4 Ta; N to 1 Ta (×3)", "bonds_to_the_slab_Å": {"Ta1–N(s)": [2.29], "Ta1–Ta(s)": [2.84, 3.05, 3.21, 3.21], "N15–Ta(s)": [2.05], "N30–Ta(s)": [2.21], "N35–Ta(s)": [2.26]}, "own_bonds_Å": {"C2–C6": 1.54, "C6–C7": 1.54, "C6–C11": 1.54, "Ta1–N15": 2.03, "C6–N15": 1.5, "Ta1–N20": 2.36, "C16–N20": 1.49, "N20–C22": 1.49, "Ta1–N30": 2.37, "C26–N30": 1.48, "N30–C31": 1.48, "Ta1–N35": 2.1}, "bader_charge_e": -0.39, "bader_charges_e": {"Ta1": 1.66, "C2": 0.0, "C6": 0.34, "C7": 0.02, "C11": 0.02, "N15": -1.28, "C16": 0.3, "N20": -1.04, "C22": 0.28, "C26": 0.29, "N30": -1.17, "C31": 0.29, "N35": -1.26}, "work_function_eV": {"clean": 4.27, "with_it": 3.27}, "d_band_centre_of_the_bonded_atoms_when_clean_eV": 0.9, "largest_move_of_a_slab_atom_Å": 0.25, "wavenumbers_cm-1": "50 62 66 73 96 108 111 125 134 138 155 170 179 197 207 218 230 241 245 252 263 275 285 288 299 336 362 370 388 395 400 445 458 496 513 520 537 617 649 726 756 763 881 884 891 894 903 921 992 1006 1007 1009 1014 1030 1072 1086 1087 1125 1154 1184 1186 1190 1194 1228 1335 1346 1372 1377 1384 1399 1406 1411 1414 1420 1424 1426 1434 1434 1440 1443 1447 1450 1453 1459 1463 1469 1524 2863 2873 2925 2925 2929 2935 2936 2940 2941 2984 2995 2998 3006 3009 3011 3015 3022 3023 3036 3043 3103 3122 3396 3476", "poses_and_their_eV_above_it_on_the_structures_mesh": [["Ta to 1 N and 4 Ta; N to 1 Ta (×3)", 0.0], ["Ta to 1 N and 4 Ta; N to 1 Ta (×2)", 0.02], ["Ta to 1 N and 4 Ta; N to 1 Ta (×2)", 0.21], ["Ta to 2 N and 4 Ta; N to 1 Ta; N to 2 Ta", 0.87]], "structure_Å": "Ta1 0.00 0.00 1.37; C2 -1.76 0.80 4.02; H3 -0.84 1.37 4.21; H4 -1.51 -0.27 3.91; H5 -2.40 0.90 4.91; C6 -2.50 1.33 2.77; C7 -3.86 0.61 2.66; H8 -4.49 0.88 3.51; H9 -4.38 0.89 1.73; H10 -3.77 -0.49 2.66; C11 -2.80 2.83 2.96; H12 -3.42 3.21 2.14; H13 -3.34 2.99 3.91; H14 -1.88 3.43 2.98; N15 -1.66 1.15 1.55; C16 2.11 1.27 3.72; H17 2.75 2.13 4.01; H18 2.75 0.39 3.63; H19 1.37 1.10 4.51; N20 1.42 1.56 2.44; H21 2.13 1.56 1.69; C22 0.86 2.94 2.53; H23 1.67 3.68 2.54; H24 0.18 3.13 1.69; H25 0.28 3.03 3.45; C26 0.69 -3.22 2.31; H27 0.28 -3.02 3.32; H28 -0.07 -3.69 1.68; H29 1.48 -3.98 2.41; N30 1.25 -1.99 1.71; C31 2.54 -1.78 2.42; H32 3.21 -2.64 2.25; H33 2.36 -1.68 3.51; H34 3.05 -0.89 2.04; N35 -1.47 -1.49 1.47; H36 -2.39 -1.26 1.84; H37 -1.27 -2.46 1.73; Ta(s) 0.57 0.85 -1.28; Ta(s) -1.83 -1.56 -0.76; Ta(s) -2.01 1.79 -0.37; Ta(s) 1.49 -1.91 -0.48; N(s) 1.91 0.05 0.11"}, "run_times": ["a search for a fragment's poses with the learned potential PET-MAD (205 atoms): 2,347 s on 16 vCPUs (AMD EPYC).", "relaxations with a learned potential, and not DFT (205 atoms): 44 s on one shared H100.", "rev-vdW-DF2 relaxation of a slab, 5 runs (168 to 205 atoms): 202 to 4,458 s each on 16 vCPUs (AMD EPYC, Intel Xeon).", "a run of the DFT code that needed more memory, 3 runs (168 to 205 atoms): 312 to 1,009 s each on 16 vCPUs (AMD EPYC, Intel Xeon).", "rev-vdW-DF2 single point on a slab, with a search for lower electronic states, 3 runs (168 to 205 atoms): 575 to 890 s each on 32 vCPUs (AMD EPYC).", "r²SCAN+rVV10 single point on a slab, with a search for lower electronic states, 2 runs (168 to 205 atoms): 786 to 1,000 s each on 16 vCPUs (AMD EPYC, Intel Xeon).", "optB88-vdW single point on a slab, with a search for lower electronic states, 2 runs (168 to 205 atoms): 241 to 496 s each on 16 vCPUs (AMD EPYC, Intel Xeon).", "RPBE single point on a slab, with a search for lower electronic states, 2 runs (168 to 205 atoms): 179 to 431 s each on 16 vCPUs (AMD EPYC, Intel Xeon).", "rev-vdW-DF2 single point on a slab, with a search for lower electronic states (168 atoms): 192 s on 16 vCPUs (AMD EPYC).", "rev-vdW-DF2 force constants of an adsorbate by finite differences in the DFT code, 7 runs (205 atoms): 2,473 to 6,742 s each on 16 vCPUs (AMD EPYC, Intel Xeon)."]}